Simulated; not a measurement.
{"formula": "Ag3Zn", "space_group": "C2/m", "property": "orbital make-up of the electronic states", "method": {"name": "r²SCAN, with Löwdin's projections of the states", "program": "our DFT code", "known_error": "In our tests on 61 crystals, our DFT code and VASP agreed within 0.05 eV on a centre and 1 point on a share nine times in ten, but another choice of orbitals often changes a share by 10 to 60% of itself, and typically moves a centre by 0.1 eV, or by 0.3 for an early metal's d and 0.7 for a metal's p."}, "notes": ["Our DFT code projects the states on free atoms' orbitals, made orthogonal by Löwdin's method, and our own script averages over energy, so counts and shares are approximate.", "A shell's centre is the mean energy of the middle 80% of its filled states, over all its element's atoms, and its marks are the means around their 10% and 90% points. Its count includes its share of the bonds, so a formally empty shell has one too.", "In our tests against measurement (in arXiv:1505.05245 and arXiv:2007.11150), r²SCAN put the d states of Zn and Cd 1.6 to 3.2 eV too high.", "Energies are from the Fermi level, and states are counted down to −12 eV, or −17 for Zn 3d. A shell may have gaps between its marks, so its centre is a mean and needn't be a level. Weight in a distant band can pull a mark far out, and the centre too.", "Densities of states are of both spins, and are converged to about 5%, except beside narrow peaks and in dips. Those at the Fermi level are averaged over about 0.1 eV, so beside a steep edge they take in its tail."], "caution": "Some of these results are doubtful; see the notes after them.", "structure": {"cell": {"a": 9.529, "b": 2.901, "c": 4.899, "beta": 102.99}, "sites": [["Ag", "2a", 0, 0, 0], ["Ag", "4i", 0.2409, 0, 0.7428], ["Zn", "2d", 0, 0.5, 0.5]], "relaxed_in": "r²SCAN", "starting_structure": "a calculated one from the Alexandria database"}, "values": {"filled_shells": {"Ag 4d": {"electrons_per_atom": 9.9, "centre_eV": -5.0, "lower_mark_eV": -6.4, "upper_mark_eV": -3.7}, "Zn 3d": {"electrons_per_atom": 10.0, "centre_eV": -7.68, "lower_mark_eV": -7.9, "upper_mark_eV": -7.0}}, "states_at_the_fermi_level_per_eV_per_atom": 0.26, "mean_states_per_eV_per_atom_in_ranges_from_the_fermi_level": {"−1.5 to 0 eV": 0.26, "−0.3 to 0 eV": 0.26, "0 to 0.3 eV": 0.26, "0 to 1.5 eV": 0.25}, "shares_at_the_fermi_level_percent": {"Ag 4d": 11, "the rest": 89}, "states_at_the_fermi_level_per_eV_per_atom_of_its_element": {"Ag 4d": 0.037, "Zn 3d": 0.005}}, "ground_state": {"method": "r²SCAN", "program": "our DFT code", "energy_above_hull_meV_per_atom": 15, "magnetic_order": "none"}, "notes_on_the_results": {"notes": ["Within 1.5 eV of the Fermi level the density of states, per eV and atom and averaged over about 0.1 eV, is highest (0.30) at −0.75 eV. Within 1.5 eV of the Fermi level it is lowest (0.23) at −1.20 eV.", "The rest of the states lies in shells that aren't named, such as most elements' outer s, or in no orbital, as between the atoms. At the Fermi level it is so large that the named shells are a poor description. Most metals' empty p shells aren't projected on, so their neighbours' counts and shares take in part of that weight."]}, "run_times": {"this_property": ["Our DFT code, r²SCAN single point with density of states (4 atoms, 1,352 k-points, 8,064-point k-mesh for the density of states): 35 s on 16 vCPUs (AMD EPYC)."]}}